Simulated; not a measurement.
{"formula": "K2CaZn2Se4", "space_group": "C2/m", "property": "refractive index and optical absorption", "method": {"name": "r²SCAN+rVV10 by independent particles, moved to HSE06's gap, without excitons, local fields, phonons or spin–orbit coupling", "program": "dft", "known_error": "In our tests on 54 crystals with direct gaps over 1.2 eV, it missed the refractive index measured below the gap by 3% on average, while Abbe numbers were about a quarter too high, and absorption near the edge was often only half the measured."}, "notes": ["The onsets share the error of HSE06's gap. In our tests on 150 semiconductors to which it gave 1 to 4 eV, HSE06 missed the measured gap by 0.3 eV on average, and was up to about 1 eV too narrow in ionic ones.", "The remaining notes are on the crystal's structure and ground state.", "The gap in r²SCAN+rVV10 is typically 20 to 30% too narrow, by our tests."], "values": {"refractive_index_at_long_wavelengths": 2.21, "electronic_permittivity": 4.87, "refractive_index_at_589_nm": 2.32, "refractive_index_at_589_nm_by_polarisation": {"at 3° from c": 2.29, "along b": 2.33, "nearly perpendicular to the bc plane": 2.34}, "birefringence_at_long_wavelengths": 0.05, "birefringence_at_589_nm": 0.055, "abbe_number": 13, "onset_of_direct_absorption_at_1_per_μm_eV": 2.93, "onset_above_band_gap_eV": 0.15, "onset_of_direct_absorption_at_10_per_μm_eV": 4.12, "direct_absorption_at_589_nm_per_μm": 0, "efficiency_of_an_ideal_solar_cell_0.5_μm_thick_by_direct_absorption_percent": 5.0}, "structure": {"cell": {"a": 15.613, "b": 4.091, "c": 7.838, "beta": 109.88}, "sites": [["K", "4i", 0.1246, 0, 0.5461], ["Ca", "2a", 0, 0, 0], ["Zn", "4i", 0.3283, 0, 0.0226], ["Se", "4i", 0.2082, 0, 0.1784], ["Se", "4i", 0.4775, 0, 0.243]], "relaxed_in": "r²SCAN+rVV10", "starting_structure": "a calculated one from the Alexandria database"}, "ground_state": {"method": "r²SCAN+rVV10", "program": "dft", "energy_above_hull_meV_per_atom": 4, "magnetic_order": "none"}, "notes_on_the_results": {"notes": ["Every transition is moved up by 0.53 eV, which makes the least direct gap 2.88 eV, as in HSE06. The band gap in HSE06 is 2.77 eV, and without phonons nothing is absorbed between the two.", "The transition across r²SCAN+rVV10's least direct gap, at Γ, is allowed: its Kane energy 2|p|²/m is 3.52 eV, as a mean over polarisations. That is summed over the 2 transitions within about 0.03 eV of the lowest.", "Some polarisation reaches 1 per μm at 2.90 eV, and at 3.23 eV all of them do, a spread of 0.33 eV. The first polarisation lies at 19° from c and the last at 38° from a, 90° apart.", "Up to 10 eV, the mean ε₂, smoothed by 0.1 eV, has a peak of 8.3 at 6.4 eV.", "Sunlight (AM1.5G) offers 3.3 mA/cm² above the band gap of 2.77 eV, of which a film 500 nm thick on a mirror, with no reflection at its front, absorbs 2.2 by direct transitions. With only the radiative loss of a perfect absorber with that gap, a film's efficiency would be 5.0%."]}, "run_times": {"this_property": ["HSE06 single point with band energies (9 atoms, 48 k-points, bands at 2 k-points): 11 s on 16 vCPUs (AMD EPYC).", "r²SCAN+rVV10 single point with independent-particle optics (9 atoms, 80 k-points, 106 bands, k·p interpolation between the k-points): 88 s on 4 vCPUs (Intel Xeon).", "r²SCAN+rVV10 single point with independent-particle optics (9 atoms, 80 k-points, 1 k-point for the optics, 22 empty bands): 32 s on 4 vCPUs (Intel Xeon).", "Together these used 11 vCPU-minutes."]}}